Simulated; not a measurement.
{"material": "amorphous SiO₂/largely crystalline HfO₂ with an oxide layer of 50% La and 50% Nb", "family": "dipole layers between amorphous silica and largely crystalline hafnia", "design": {"dopant": "La", "codopant": "Nb", "share": 50}, "added_cations_1e14_per_cm2": {"La": 3.63, "Nb": 3.63}, "method": "Learned potentials made this structure. NEP89 quenched the two films, and PET-MAD relaxed them, and then, with every mass set to 25 u, melted the middle of the stack at 5000 K, held it at 3200 K for 4.5 ps, cooled it to 1400 K in 9 ps and then to 100 K, and relaxed it. r²SCAN at 500 eV (PAW, Γ point, dipole correction) then relaxed it for up to 12 steps, towards 0.12 eV/Å. Atoms tagged 0 stayed where the potentials put them, and those tagged 2 moved as one body. The undoped stacks' and crystalline oxides' values were calculated beforehand in the DFT code, with the same PAW files. A threshold shift is the vacuum step of a blank, which is the same stack with a layer of HfO₂, less this stack's.", "check_against_measurements": "This method missed its check: for six elements, differences between mean shifts were 0.32 V off, where 0.25 was allowed and predicting no change gives 0.44. That supports a large change's direction, and not its size. The other quantities are unchecked. No measured shift was compared for Nb.", "limits": "There is no silicon channel, gate metal or fixed charge, and the layer was put at the interface by hand. The potentials have no explicit long-range electrostatics. PET-MAD's energies favour large dipoles more than r²SCAN's do, so it probably exaggerates differences between layers. The slab's free faces can set its gap. The melt's height is fixed by an assumed volume for each oxide, which the added thickness mostly repeats.", "note": "This is one small glass. Its step scatters from glass to glass by 0.6 to 1.2 V, depending on the layer, so only the mean of many is a prediction. A state's shares are as the DFT code divides it among the atoms, and another division would give other shares.", "zero_of_the_shifts": "The blank only adds HfO₂ to HfO₂, which should shift nothing, yet its vacuum step lies 0.26 ± 0.05 V from that of the stack with no layer, for an unknown cause. So the zero of these shifts is unsure by about that much, and those from the blank were mostly more negative than the measured ones.", "threshold_shift_of_all_cells_V": {"mean": -0.347, "standard_error": 0.067, "cells": 127, "mean_from_the_stack_with_no_layer": -0.077}, "r2SCAN": {"vacuum_step_hafnia_less_silica_eV": -0.064, "slab_gap_eV": 2.973, "highest_filled_state_shares": {"Si": 0.0, "O": 0.95, "Hf": 0.05, "La": 0.0, "Nb": 0.0}, "lowest_empty_state_shares": {"Si": 0.0, "O": 0.31, "Hf": 0.07, "La": 0.01, "Nb": 0.6}, "threshold_shift_V": -1.176, "largest_force_left_eV_per_angstrom": 0.102, "dopants": {"La": {"effective_coordination_number": 5.41, "oxygen_bond_angstrom": 2.434, "share_of_its_oxygens_on_Si": 0.53, "share_of_its_oxygens_on_Hf": 0.37}, "Nb": {"effective_coordination_number": 4.81, "oxygen_bond_angstrom": 1.936, "share_of_its_oxygens_on_Si": 0.11, "share_of_its_oxygens_on_Hf": 0.68}}, "Si_O_Si_bridges": 43, "oxygens_on_one_Si": 10, "O_O_bonds": 0}, "structure_from_the_learned_potentials": {"cell_angstrom": [10.5, 10.5, 30.0], "elements": "Si Si O O O O Si Si O Si Si Si O O Si O O O O O Si Si Si O Si Si O O Si Si O Si O O O O O Si Si O O O O O O O O O O O Si O Si O O O Si O O O Si O O O O O O O O Si Si O O O O O Hf Hf Hf O O O Hf O O O O O Hf O Hf O Hf O O O O Hf O O Hf O Hf Hf Hf O O Hf Hf O Hf O O O O O Hf O O O O O Hf Hf Hf O Hf O Hf O O O O O O Hf O O O O O Hf O Hf La Nb La O O O Nb Nb O O Nb La O O O O O O O O O La O O", "tags": "111011101000100000101010100111110001000011100110010010100101111001100101112111111212122221212121122212221112112222121112212121122211112222221121111111111111111111111111", "positions_angstrom": [[2.835, 9.202, 12.773], [8.138, 1.113, 9.338], [1.598, 5.725, 9.749], [2.651, 1.291, 7.358], [3.58, 10.442, 13.585], [7.293, 2.354, 9.969], [5.005, 7.476, 13.744], [8.625, 1.405, 6.249], [7.76, 10.044, 12.135], [2.862, 2.906, 7.289], [1.826, 6.92, 8.642], [10.411, 3.842, 6.199], [7.329, 6.103, 15.829], [6.499, 3.457, 7.522], [7.624, 4.631, 7.566], [4.256, 3.054, 6.368], [7.015, 5.874, 6.742], [8.949, 10.359, 5.826], [8.59, 7.689, 12.887], [7.37, 8.236, 5.701], [0.497, 1.526, 10.487], [3.783, 0.12, 7.396], [1.423, 4.334, 10.564], [3.461, 9.398, 6.365], [7.479, 8.451, 12.01], [7.291, 8.768, 8.907], [8.755, 1.414, 7.892], [8.935, 2.639, 12.787], [10.474, 3.158, 12.784], [6.976, 3.985, 10.164], [0.66, 1.799, 12.124], [6.321, 5.201, 14.946], [2.096, 7.242, 5.496], [6.136, 8.044, 8.017], [7.091, 1.838, 5.763], [0.24, 3.685, 14.272], [9.135, 4.276, 7.112], [0.604, 6.722, 5.983], [6.324, 7.329, 6.553], [3.176, 3.6, 8.747], [4.328, 1.841, 10.474], [2.798, 7.219, 17.038], [0.764, 2.99, 9.809], [7.843, 4.937, 9.13], [9.776, 2.42, 5.617], [7.391, 8.088, 10.39], [1.685, 8.341, 9.438], [1.421, 3.504, 6.782], [3.222, 7.095, 7.818], [7.438, 4.368, 11.653], [3.409, 7.758, 6.34], [8.639, 8.682, 7.948], [7.454, 3.307, 12.897], [4.869, 7.239, 5.832], [3.422, 9.423, 11.238], [10.0, 7.893, 5.718], [8.78, 8.806, 6.299], [1.536, 0.4, 10.02], [7.026, 10.352, 9.155], [5.381, 4.226, 10.063], [4.005, 3.356, 10.146], [7.476, 4.258, 14.217], [0.366, 4.45, 11.833], [5.224, 0.85, 7.172], [3.758, 9.966, 8.857], [1.181, 5.73, 15.557], [2.889, 3.974, 11.179], [0.204, 5.249, 5.362], [0.657, 6.54, 7.6], [2.546, 9.647, 9.883], [5.748, 2.313, 6.65], [9.489, 0.927, 10.249], [5.229, 4.412, 15.796], [6.281, 2.805, 20.96], [7.913, 2.518, 24.632], [3.262, 9.827, 16.463], [4.874, 3.05, 17.128], [4.91, 4.278, 20.549], [5.364, 7.659, 20.433], [1.021, 7.413, 18.766], [5.059, 7.877, 15.303], [2.664, 6.023, 24.626], [10.493, 7.766, 20.469], [10.355, 2.521, 24.575], [3.406, 3.202, 19.842], [7.915, 6.017, 24.627], [2.657, 9.522, 24.63], [10.309, 7.774, 22.618], [9.06, 7.77, 24.205], [1.046, 0.679, 15.173], [6.473, 9.518, 23.105], [9.183, 6.239, 20.155], [9.061, 0.767, 24.207], [3.899, 6.082, 20.002], [7.586, 4.265, 22.815], [0.148, 8.08, 14.868], [1.001, 9.53, 21.005], [3.807, 0.77, 24.205], [5.059, 0.768, 22.62], [7.588, 0.766, 22.819], [1.858, 2.678, 18.737], [5.06, 7.768, 22.618], [3.807, 7.771, 24.202], [3.81, 4.27, 24.207], [10.272, 0.576, 20.486], [8.497, 0.4, 17.792], [7.048, 2.632, 17.074], [1.224, 6.023, 23.099], [7.353, 9.772, 19.239], [6.258, 5.922, 20.961], [6.473, 6.017, 23.104], [7.587, 7.77, 22.817], [5.059, 4.269, 22.622], [10.311, 0.77, 22.619], [6.225, 9.527, 16.968], [10.356, 6.022, 24.572], [2.404, 5.971, 18.727], [6.84, 7.78, 18.996], [3.135, 1.867, 17.293], [2.337, 7.774, 22.811], [2.338, 0.773, 22.814], [6.315, 9.403, 20.938], [6.472, 2.516, 23.105], [7.279, 2.44, 19.294], [1.221, 9.523, 23.1], [0.705, 2.524, 20.776], [3.051, 0.992, 15.305], [10.351, 9.523, 24.574], [1.224, 2.522, 23.102], [2.662, 2.522, 24.631], [9.719, 6.695, 16.934], [9.216, 9.218, 19.869], [8.767, 3.797, 19.28], [2.858, 2.98, 14.791], [5.098, 9.518, 24.572], [9.06, 4.267, 24.202], [5.104, 2.518, 24.579], [5.106, 6.022, 24.578], [7.909, 9.519, 24.638], [2.338, 4.272, 22.815], [4.317, 8.488, 18.87], [10.215, 4.501, 20.516], [10.31, 4.268, 22.617], [10.27, 0.804, 16.789], [9.41, 6.116, 14.504], [4.394, 8.568, 16.999], [7.827, 5.849, 18.249], [0.33, 9.424, 17.106], [6.29, 2.248, 12.926], [1.269, 9.281, 12.642], [0.756, 7.705, 16.63], [1.622, 3.953, 15.776], [5.815, 4.071, 18.702], [5.555, 5.955, 13.708], [6.962, 0.777, 16.512], [5.482, 0.51, 11.829], [2.888, 4.383, 17.339], [8.343, 1.056, 20.278], [0.971, 4.517, 18.936], [5.951, 8.32, 12.679], [0.622, 1.024, 18.688], [6.136, 0.898, 18.585], [0.537, 2.835, 16.87], [8.553, 0.652, 15.37], [1.132, 6.019, 21.001], [9.863, 9.994, 13.515], [3.48, 7.78, 13.256], [5.205, 1.392, 15.79]]}, "structure_after_r2SCAN": {"cell_angstrom": [10.5, 10.5, 30.0], "elements": "Si Si O O O O Si Si O Si Si Si O O Si O O O O O Si Si Si O Si Si O O Si Si O Si O O O O O Si Si O O O O O O O O O O O Si O Si O O O Si O O O Si O O O O O O O O Si Si O O O O O Hf Hf Hf O O O Hf O O O O O Hf O Hf O Hf O O O O Hf O O Hf O Hf Hf Hf O O Hf Hf O Hf O O O O O Hf O O O O O Hf Hf Hf O Hf O Hf O O O O O O Hf O O O O O Hf O Hf La Nb La O O O Nb Nb O O Nb La O O O O O O O O O La O O", "tags": "111011101000100000101010100111110001000011100110010010100101111001100101112111111212122221212121122212221112112222121112212121122211112222221121111111111111111111111111", "positions_angstrom": [[2.793, 9.224, 12.762], [8.133, 1.116, 9.344], [1.617, 5.727, 9.741], [2.651, 1.291, 7.358], [3.535, 10.459, 13.576], [7.294, 2.366, 9.953], [4.952, 7.507, 13.724], [8.625, 1.405, 6.249], [7.709, 10.071, 12.107], [2.862, 2.906, 7.289], [1.826, 6.92, 8.642], [10.411, 3.842, 6.199], [7.288, 6.164, 15.803], [6.499, 3.457, 7.522], [7.624, 4.631, 7.566], [4.256, 3.054, 6.368], [7.015, 5.874, 6.742], [8.949, 10.359, 5.826], [8.545, 7.732, 12.892], [7.37, 8.236, 5.701], [0.492, 1.539, 10.486], [3.783, 0.12, 7.396], [1.422, 4.336, 10.554], [3.461, 9.398, 6.365], [7.438, 8.476, 12.003], [7.291, 8.768, 8.907], [8.755, 1.414, 7.892], [8.93, 2.676, 12.803], [10.47, 3.194, 12.78], [6.972, 3.992, 10.163], [0.654, 1.831, 12.117], [6.287, 5.254, 14.925], [2.096, 7.242, 5.496], [6.136, 8.044, 8.017], [7.091, 1.838, 5.763], [0.256, 3.744, 14.249], [9.135, 4.276, 7.112], [0.604, 6.722, 5.983], [6.324, 7.329, 6.553], [3.176, 3.6, 8.747], [4.331, 1.842, 10.439], [2.764, 7.282, 17.037], [0.766, 2.994, 9.788], [7.843, 4.937, 9.13], [9.776, 2.42, 5.617], [7.382, 8.087, 10.384], [1.675, 8.353, 9.414], [1.421, 3.504, 6.782], [3.222, 7.095, 7.818], [7.44, 4.387, 11.644], [3.409, 7.758, 6.34], [8.639, 8.682, 7.948], [7.448, 3.342, 12.899], [4.869, 7.239, 5.832], [3.401, 9.431, 11.231], [10.0, 7.893, 5.718], [8.78, 8.806, 6.299], [1.527, 0.412, 10.009], [7.026, 10.352, 9.155], [5.377, 4.24, 10.06], [4.006, 3.361, 10.146], [7.443, 4.303, 14.21], [0.345, 4.466, 11.796], [5.224, 0.85, 7.172], [3.758, 9.966, 8.857], [1.136, 5.774, 15.597], [2.884, 3.972, 11.175], [0.204, 5.249, 5.362], [0.657, 6.54, 7.6], [2.534, 9.658, 9.876], [5.748, 2.313, 6.65], [9.486, 0.935, 10.247], [5.193, 4.479, 15.784], [6.264, 2.881, 20.921], [7.894, 2.602, 24.598], [3.214, 9.89, 16.448], [4.835, 3.119, 17.116], [4.903, 4.356, 20.518], [5.337, 7.735, 20.404], [0.984, 7.485, 18.738], [5.006, 7.925, 15.278], [2.644, 6.107, 24.592], [10.465, 7.856, 20.439], [10.336, 2.605, 24.541], [3.391, 3.3, 19.787], [7.896, 6.101, 24.593], [2.637, 9.606, 24.596], [10.29, 7.858, 22.584], [9.04, 7.854, 24.171], [1.007, 0.741, 15.149], [6.454, 9.602, 23.071], [9.164, 6.317, 20.14], [9.041, 0.851, 24.173], [3.885, 6.163, 19.969], [7.567, 4.349, 22.782], [0.13, 8.124, 14.847], [0.974, 9.61, 20.97], [3.788, 0.853, 24.171], [5.04, 0.852, 22.586], [7.569, 0.85, 22.785], [1.819, 2.746, 18.723], [5.04, 7.851, 22.584], [3.788, 7.855, 24.168], [3.79, 4.354, 24.173], [10.242, 0.655, 20.463], [8.454, 0.553, 17.79], [7.002, 2.704, 17.035], [1.204, 6.107, 23.065], [7.323, 9.848, 19.22], [6.242, 6.004, 20.914], [6.454, 6.101, 23.07], [7.568, 7.853, 22.783], [5.04, 4.352, 22.588], [10.291, 0.853, 22.585], [6.182, 9.602, 16.908], [10.337, 6.106, 24.538], [2.361, 6.035, 18.739], [6.799, 7.862, 18.954], [3.073, 1.946, 17.246], [2.318, 7.858, 22.777], [2.319, 0.856, 22.78], [6.299, 9.481, 20.905], [6.453, 2.599, 23.071], [7.264, 2.5, 19.258], [1.201, 9.607, 23.066], [0.69, 2.602, 20.742], [3.003, 1.054, 15.282], [10.332, 9.607, 24.541], [1.205, 2.606, 23.068], [2.643, 2.606, 24.597], [9.68, 6.77, 16.921], [9.195, 9.299, 19.814], [8.74, 3.868, 19.263], [2.85, 3.038, 14.756], [5.079, 9.602, 24.539], [9.041, 4.351, 24.169], [5.085, 2.602, 24.545], [5.086, 6.106, 24.544], [7.889, 9.602, 24.604], [2.319, 4.355, 22.782], [4.289, 8.57, 18.84], [10.187, 4.581, 20.489], [10.291, 4.352, 22.583], [10.229, 0.879, 16.779], [9.388, 6.168, 14.529], [4.356, 8.638, 16.979], [7.796, 5.912, 18.248], [0.254, 9.488, 17.075], [6.284, 2.284, 12.915], [1.229, 9.313, 12.608], [0.731, 7.773, 16.624], [1.635, 4.01, 15.781], [5.806, 4.151, 18.67], [5.508, 5.988, 13.682], [6.916, 0.847, 16.482], [5.437, 0.531, 11.868], [2.873, 4.458, 17.329], [8.312, 1.124, 20.263], [0.93, 4.58, 18.904], [5.904, 8.351, 12.66], [0.589, 1.087, 18.659], [6.092, 0.973, 18.542], [0.502, 2.912, 16.85], [8.512, 0.676, 15.347], [1.124, 6.1, 20.949], [9.826, 10.021, 13.519], [3.426, 7.793, 13.235], [5.16, 1.468, 15.765]]}, "run_times": ["melt and quench of 2 cells with the learned potential PET-MAD, 64 runs (168 atoms): 2,417 to 5,120 s each on 4 vCPUs (AMD EPYC, Intel Xeon).", "r²SCAN relaxation, 127 runs (168 atoms): 125 to 1,059 s each on 16 vCPUs (AMD EPYC, Intel Xeon).", "HSE06 single point, 4 runs (168 atoms): 414 to 1,059 s each on 16 vCPUs (AMD EPYC, Intel Xeon)."]}